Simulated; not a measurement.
{"formula": "BiCoO3", "space_group": "P4mm", "property": "Bader charges", "method": {"name": "r²SCAN+U (U = 2.3 eV on Co), with Bader's analysis of the density", "program": "our DFT code", "known_error": "In our tests on over 100 crystals, our DFT code's and VASP's mean charges of an element differed by 0.01 e in the median, and by about 0.3 e at most, in perchlorates, where our DFT code's match a calculation with all the electrons."}, "notes": ["Sites are numbered by element in the order of the structure's list, and are given only where an element's atoms differ by 0.05 e or more.", "A Bader charge is not an oxidation state: in a salt it's usually smaller, and in an alloy it also counts how the atoms share the space.", "Our own script averages the atoms' charges, and gives any maximum of the density on a bond between two like atoms of a non-metal or metalloid to those atoms.", "The values leave out spin–orbit coupling.", "The remaining notes are on the crystal's structure and ground state.", "In our tests on oxides, the gap in r²SCAN with a U missed measured ones by 0.5 eV on average, and was about as often too wide as too narrow.", "With spin–orbit coupling a gap in r²SCAN+U is usually too narrow, so it needn't be nearer the real one than the gap without.", "r²SCAN+U can choose the wrong magnetic order, or give one to a crystal that really has none."], "structure": {"cell": {"a": 3.723, "c": 4.76}, "sites": [["Bi", "1a", 0, 0, 0], ["Co", "1b", 0.5, 0.5, 0.4265], ["O", "1b", 0.5, 0.5, 0.7932], ["O", "2c", 0.5, 0, 0.2711]], "relaxed_in": "r²SCAN+U (U = 2.3 eV on Co)", "starting_structure": "a calculated one from the Alexandria database"}, "values": {"mean_charges_e": {"Bi": 1.95, "Co": 1.64, "O": -1.2}, "charges_of_unlike_sites_e": {"O1": -1.15, "O2": -1.22}, "mean_basin_volumes_Å3": {"Bi": 18.8, "Co": 8.8, "O": 12.8}}, "ground_state": {"method": "r²SCAN+U", "program": "our DFT code", "energy_above_hull_meV_per_atom": 42, "magnetic_order": "antiferromagnetic"}, "run_times": {"this_property": ["Our DFT code, r²SCAN+U single point with Bader charges (10 atoms, 288 k-points, spin-polarised): 33 s on 4 vCPUs (AMD EPYC)."]}}